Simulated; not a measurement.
{"formula": "TaFe4Ir", "space_group": "F-43m", "property": "band gap", "method": {"name": "HSE06, without phonons or spin–orbit coupling", "program": "dft", "known_error": "In our tests HSE06 closed several narrow gaps, of up to 0.3 eV, and an optical one of 0.75 eV. A zero can also be false where the real crystal has a lower symmetry."}, "notes": ["The remaining notes are on the crystal's structure and ground state.", "r²SCAN puts the magnetic metals Cr, Fe and Co too low in energy beside many of their compounds, so one that has been made can seem unstable, most of all where that element is among its competing phases.", "r²SCAN can give a metal moments that are too large, or that the real one lacks, and can choose the wrong order."], "structure": {"cell": {"a": 6.765}, "sites": [["Ta", "4a", 0, 0, 0], ["Fe", "16e", 0.6249, 0.6249, 0.6249], ["Ir", "4c", 0.25, 0.25, 0.25]], "relaxed_in": "r²SCAN", "starting_structure": "a calculated one from the Alexandria database"}, "values": {"band_gap_eV": 0.0}, "ground_state": {"method": "r²SCAN", "program": "dft", "energy_above_hull_meV_per_atom": 63, "band_gap_eV": 0.0, "band_gap_with_spin_orbit_eV": 0.0, "magnetic_order": "ferrimagnetic"}, "notes_on_the_results": {"notes": ["Neither spin has a gap at the Fermi level in HSE06."]}, "run_times": {"this_property": ["HSE06 single point with band energies (6 atoms, 6×6×6 k-mesh, bands at 7 k-points, spin-polarised): 43 s on 16 vCPUs (AMD EPYC).", "HSE06 single point (6 atoms, 6×6×6 k-mesh, spin-polarised): 30 s on 16 vCPUs (AMD EPYC).", "Together these used 19 vCPU-minutes."]}}